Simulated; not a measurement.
{"title": "A matched pair for the selective deposition of Ru: Ru(EtCp)₂, with nPrCOOH as the inhibitor, on Ru(0001) and on SiO₂", "precursor": "Ru(EtCp)₂ [bis(ethylcyclopentadienyl)ruthenium]", "inhibitor": "nPrCOOH [butanoic acid]", "co-reactant": "H₂ [hydrogen]", "series": ["Selective deposition: Ru(EtCp)₂ [bis(ethylcyclopentadienyl)ruthenium], after each inhibitor, on two surfaces. The first is bare Ru(0001), and the second is amorphous SiO₂ with 4.1 OH per nm²"], "method": "Plane-wave PAW DFT, on periodic slabs. Learned potentials quenched any glass and proposed the poses and paths, and r²SCAN+rVV10 refined the lowest, so it gives the structures, bond lengths and charges. The other functionals' energies are single points on those structures, with hybrids only where the slab has a gap. A lower pose or path may exist, and only a few sorts of first reaction were searched. On a layer those were up to three sorts at what is left of the surface, and one attack on the inhibitor.", "known_errors": "Such calculations failed our test of whether they predict a measured selectivity. A kinetic rule, which we fixed beforehand, turned their energies into a call of growth on one surface, on the other, or with no selectivity. It was right for 22 of 50 published cases (44%), where always saying “no selectivity” is right for 25. Of the 25 selective cases it got 6 and had 3 backwards, and it called 9 of the other 25 selective. Where all the functionals agreed it was right for 19 of 38. On 24 further cases it got 11, as does that same guess. This tests the slabs, the energies and that rule together, and says nothing of any one energy's accuracy. The simpler comparisons of rates that are given here weren't tested themselves, and neither they nor the methods' agreement should be read as a forecast of whether or where a film grows. Each surface is one small, ideal patch, which is taken to stay as it is. A rate is that of the most reactive site that was found, however scarce, so a face with few such sites can seem as reactive as one with many. Steps, grain boundaries, dirt, later reactions, the precursor's decomposition in the gas and the growth of nuclei are left out, so a ratio of first steps' rates isn't a film's selectivity. This method's transition states missed our check against measurements: r²SCAN+rVV10 put 18 of 19, mostly of small molecules on silicon and metals, lower against the gas than experiments do, and was off by 0.38 eV on average (76% of their mean size, or 3.7 decades in a rate at 250 °C), and rev-vdW-DF2 by 0.30 eV (59%). A second check judged r²SCAN+rVV10's mean errors by pass marks that we fixed beforehand. Its measurements are mostly of small molecules, and its desorptions mostly of weakly bound ones, near 200 K. The 55 free-energy barriers to desorption from metals were 22% off, mostly too high, which passes, but is no better than guessing one value for all (rev-vdW-DF2 was 30% off, mostly too low, and misses). Without Au and Ag r²SCAN+rVV10's error is 32%, which would miss. The 31 on bare oxides and graphite were 18% off, which passes (rev-vdW-DF2 was 29% off, and misses). The 20 prefactors of desorption were 1.5 decades off, mostly too high, which only just passes, but is no better than guessing one value for all. The 16 free-energy barriers to a first reaction on metals were 26% off, mostly too low, which misses (rev-vdW-DF2 was 26% off, mostly too low, and misses). The 14 free-energy barriers to a layer's decomposition on metals were 51% off, mostly too high, which misses, and is no better than guessing one value for all (rev-vdW-DF2 was 50% off, and misses). The worst was four times too high, in a perfect layer that left its fragments no free site, and 3 more layers gave no value. The 10 chances that a precursor reacts at a collision were 4.2 decades off, too high in 8, which misses, and is no better than guessing one value for all (rev-vdW-DF2 was 4.0 decades off, too high in 8, and misses). About half of those references are our estimates from the dose that saturates a face, whereas the calculation is for its best site. The 12 chances that H₂ or CH₄ reacts at a collision with a metal were 1.6 decades off, too high in 12, which passes (rev-vdW-DF2 was 1.0 decades off, too high in 10, and passes). The 43 full layers' densities were 27% off, which misses. On metals the outcome was right for 42 of 43 molecules that react on heating, and 18 of 27 that leave whole, which misses. Another 5 of its slowest cases hadn't ended. No rate was checked for a precursor of Mo, Ru or Hf, on a native oxide, or for any precursor on a layer. The SiO₂ slab isn't in its lowest form. The values here count from the slab as it was prepared, unless they say otherwise.", "definitions": "Energies are electronic ones, in eV, with no zero-point term. A binding energy, a top and a reaction energy count from the surface and the molecule apart, and are negative where they lie lower. A reaction's top is its highest saddle, or what stands in for one, and its products may lie higher still. Its barrier is that top above the whole molecule's bound state, as it's given. No barrier was searched between that state and the gas or a path's start, so the desorption barrier is taken as the binding's size. A reaction's values are those of the site where its path was followed, and its product may lie lower at another. A table of the fastest reaction's rates takes each method's own fastest at each temperature. But on a layer each reaction's way in from the gas was followed too, and gives the top where it's the harder step. A layer's loss counts from the intact layer, with any co-reactant apart. It's that of one of the better-held molecules, so a weaker one may go sooner, and the last ones later. A method that has no value for it is given r²SCAN+rVV10's in the fates. Those and the uptakes are a freshly dosed layer's, before any co-reactant. A star marks what is bound to the surface, and ·H a molecule or ligand that has taken up a hydrogen.", "rates": {"about": "Rates are by transition-state theory, from each named method's energies on r²SCAN+rVV10's structures, with a value for each temperature. The spread is the range of the methods' logarithms. rev-vdW-DF2 and optB88-vdW are close kin, so their agreement shows little. Gases are ideal, with their translation, rigid rotation, symmetry number and spin. Calculated vibrations are r²SCAN+rVV10's harmonic ones, of the whole molecule and of the surface's light atoms that it engages. A small imaginary one counts as real, and any under 50 cm⁻¹ is raised to that. Estimated vibrations come from a rule of ours, which turns a gas's rigid motions into soft vibrations and is fitted to calculated ones, so their prefactors are only typical ones. On 919 calculated states, most of them outside that fit, it misses the free energy's thermal part by 12% on average (about 13-fold in a rate at 280 °C), and by far more with bulky ligands, so it's shifted to match a like calculated state where there is one. For a bulky precursor that is bonded or reacting on an insulator's layer, that shift instead comes from fits of ours to how tightly its structure is held, made on about 4,000 calculated states. With each face left out in turn, they miss those states' thermal part by 5% on average (about threefold in a rate at 250 °C). They're less sure in the most crowded states, and at a top that is no saddle. On a conductor's layer the same fits are used, and are less sure, since they were made on insulators. They're corrected there by half of their mean miss on the clean face, for that precursor or else for others. Every site is taken to cover 0.2 nm², to match the calculated one, to ignore its neighbours and to trap each molecule that strikes it while it's empty. Desorption follows from that by detailed balance. “At once” marks a constant over kT/h, about 10¹³ s⁻¹, where this theory fails and no spread is given. A reaction's rate is how fast an unreacted site is converted for good, if that were its only reaction. A product can fall back until its by-product leaves, or until a further step uses it up, which is assumed to take a second. Only the time that a site spends unreacted is counted, so a rate can exceed that step's. A layer's group that leaves as a molecule counts as lost only once it's in the gas. An H atom that splits off an arriving molecule on a metal is assumed not to return. The rate includes the wait for a molecule, so it can't exceed the collisions, and methods that all reach that limit may still differ on the barrier. Tunnelling, other conformers and a weakly bound molecule's free gliding are left out, so the spread isn't the whole error. These are single steps on an ideal face, and not rates of growth.", "celsius": [150, 250, 350], "pressures_Pa": {"precursor": 10, "inhibitor": 100, "co-reactant": 100}}, "surfaces": {"Ru(0001)": {"is": "bare Ru(0001)", "work_function_eV": {"r²SCAN+rVV10": 5.15}}, "SiO₂": {"is": "amorphous SiO₂ with 4.1 OH per nm²", "note": "This is one patch of 1.5 nm² of one glass, whose sites differ from each other and from other patches'. It has strained small rings, and hollows about 5 Å deep.", "slab's_band_edges_from_the_vacuum_eV": {"r²SCAN+rVV10": {"highest_filled": -8.15, "lowest_empty": -1.93}, "HSE06-D3(BJ)": {"highest_filled": -9.09, "lowest_empty": -1.75}}}}, "precursor_on_the_clean_surfaces": {"Ru(0001)": {"cell": "1.01 nm², 64 atoms before the gas, 3×3 k-points and 510 eV", "doubts": ["Some of these results are doubtful; see the notes after them."], "whole_molecule": {"held_by": "3 bonds between its Ru and the face's Ru and 5 bonds between its C and the face's Ru", "shortest_distances_Å": {"its Ru to the face's Ru": 2.56, "its C to the face's Ru": 2.14}, "its_most_stretched_bond": "Ru–C, by 114%", "bader_charge_of_the_bound_molecule_e": -0.38, "binding_energy_eV": {"r²SCAN+rVV10": -3.15, "rev-vdW-DF2": -2.7, "optB88-vdW": -2.62, "spread": "0.53 eV (17%)"}, "vibrations": "calculated", "desorption": {"log10_prefactor_per_second_at_250_C": 18.1, "log10_rate_constant_per_second": {"r²SCAN+rVV10": [-20.3, -13.0, -8.0], "rev-vdW-DF2": [-15.0, -8.6, -4.3], "optB88-vdW": [-14.0, -7.9, -3.7], "spread": [6.3, 5.1, 4.3]}}}, "fastest_reaction_by_r²SCAN+rVV10_at_250_C": {"equation": "Ru(EtCp)₂ → C₁₄H₁₇Ru* + H*, by C–H scission", "doubts": ["Its top is the highest structure on the lowest way through all that DFT's search calculated, and may be no true saddle.", "Some of these results are doubtful; see the notes after them."], "sort": "scission of one of its C–H bonds", "lengths_at_its_top_Å": {"C–H, parting": 1.44}, "bader_charge_of_the_gas's_atoms_at_its_end_e": -0.59, "reaction_energy_eV": {"r²SCAN+rVV10": -3.94, "rev-vdW-DF2": -3.44, "optB88-vdW": -3.31, "spread": "0.63 eV (16%)"}, "vibrations": "calculated", "log10_prefactor_per_second_at_250_C": 13.0, "notes_on_the_results": {"doubts": ["An approximate top stands in for its transition state, so its rate is rough.", "On its path the molecule comes near its periodic image, so the values include that contact."]}}, "other_reactions": [{"equation": "Ru(EtCp)₂ → Ru(EtCp)* + EtCp*", "no_result": "DFT followed it, but its top, its product or its rate was unsound, so its values are left out. As calculated it wasn't clearly faster than those that are given, though it might be."}], "notes_on_the_results": {"doubts": ["The bound molecule comes within 2.3 Å of its periodic image, so its energy includes that contact.", "The bound molecule has a bond far longer than in the gas (Ru–C, by 114%), so it's only loosely called whole. Its binding, and the barriers that count from it, are those of a molecule that has already opened or partly come apart."]}}, "SiO₂": "It isn't given here."}, "inhibitor_on_the_clean_surfaces": {"Ru(0001)": {"cell": "1.01 nm², 64 atoms before the gas, 3×3 k-points and 540 eV", "whole_molecule": {"held_by": "1 bond between its O and the face's Ru", "shortest_distances_Å": {"its O to the face's Ru": 2.14}, "its_most_stretched_bond": "O–H, by 4%", "bader_charge_of_the_bound_molecule_e": -0.05, "binding_energy_eV": {"r²SCAN+rVV10": -1.27, "rev-vdW-DF2": -1.04, "optB88-vdW": -1.12, "spread": "0.23 eV (18%)"}, "vibrations": "calculated", "desorption": {"log10_prefactor_per_second_at_250_C": 17.3, "log10_rate_constant_per_second": {"r²SCAN+rVV10": [2.9, 5.7, 7.5], "rev-vdW-DF2": [5.6, 7.9, 9.4], "optB88-vdW": [4.7, 7.2, 8.8], "spread": [2.7, 2.2, 1.9]}}}, "fastest_reaction_by_r²SCAN+rVV10_at_250_C": {"equation": "nPrCOOH → C₄H₇O₂* + H*, by C–H scission", "doubts": ["Some of these results are doubtful; see the notes after them."], "sort": "scission of one of its C–H bonds", "lengths_at_its_top_Å": {"C–H, parting": 1.44}, "bader_charge_of_the_gas's_atoms_at_its_end_e": -0.74, "reaction_energy_eV": {"r²SCAN+rVV10": -1.86, "rev-vdW-DF2": -1.42, "optB88-vdW": -1.34, "spread": "0.52 eV (28%)"}, "vibrations": "calculated", "log10_prefactor_per_second_at_250_C": 12.0, "notes_on_the_results": {"doubts": ["Its reaction energy is that of a lower form of the product, to which no way was calculated."]}}, "other_reactions": [{"equation": "nPrCOOH → C₄H₇O₂* + H*, by O–H scission", "doubts": ["Some of these results are doubtful; see the notes after them."], "r²SCAN+rVV10": {"reaction_energy_eV": -2.39}, "notes_on_the_results": {"doubts": ["Its reaction energy is that of a lower form of the product, to which no way was calculated."]}}]}, "SiO₂": {"cell": "1.45 nm², 101 atoms before the gas, 1×1 k-points and 540 eV", "whole_molecule": {"held_by": "2 hydrogen bonds between its O and the face's H and 1 hydrogen bond between its H and the face's O", "shortest_distances_Å": {"its O to the face's H": 1.76, "its H to the face's O": 1.81}, "bader_charge_of_the_bound_molecule_e": 0.03, "binding_energy_eV": {"r²SCAN+rVV10": -1.33, "rev-vdW-DF2": -1.25, "optB88-vdW": -1.48, "HSE06-D3(BJ)": -1.36, "ωB97M-V": -1.31, "spread": "0.23 eV (17%)"}, "vibrations": "calculated", "desorption": {"log10_prefactor_per_second_at_250_C": 18.6, "log10_rate_constant_per_second": {"r²SCAN+rVV10": [3.9, 6.7, 8.6], "rev-vdW-DF2": [4.9, 7.5, 9.3], "optB88-vdW": [2.1, 5.2, 7.4], "HSE06-D3(BJ)": [3.5, 6.4, 8.4], "ωB97M-V": [4.1, 6.9, 8.8], "spread": [2.8, 2.3, 1.9]}}}, "fastest_reaction_by_r²SCAN+rVV10_at_250_C": {"equation": "OH* + nPrCOOH → C₄H₇O₂* + H₂O", "sort": "condensation of its O–H with the face's O–H group", "lengths_at_its_top_Å": {"O–H, parting": 1.15, "Si–O, parting": 1.78, "H–O, forming": 1.24, "Si–O, forming": 1.83}, "reaction_energy_with_the_by_product_in_the_gas_eV": {"r²SCAN+rVV10": -0.08, "rev-vdW-DF2": -0.03, "optB88-vdW": -0.2, "HSE06-D3(BJ)": -0.11, "ωB97M-V": -0.15, "spread": "0.17 eV"}, "the_same_with_the_product_settled_to_a_lower_form_which_the_rates_do_not_use_eV": {"r²SCAN+rVV10": -0.32, "rev-vdW-DF2": -0.32, "optB88-vdW": -0.47, "HSE06-D3(BJ)": -0.39, "ωB97M-V": -0.36, "spread": "0.15 eV (47%)"}, "desorption_barrier_of_the_by_product_eV": {"r²SCAN+rVV10": 0.62, "rev-vdW-DF2": 0.61, "optB88-vdW": 0.65, "HSE06-D3(BJ)": 0.62, "ωB97M-V": 0.54, "spread": "0.11 eV (18%)"}, "vibrations": "calculated", "log10_prefactor_per_second_at_250_C": 12.6}, "other_reactions": [{"equation": "nPrCOOH → C₄H₇O₂* + H*, by O–H scission, opening one of the face's Si–O bonds", "r²SCAN+rVV10": {"reaction_energy_eV": -0.87}, "notes_on_the_results": {"doubts": ["At 250 °C its product mostly falls back."]}}]}}, "inhibitor_layers": {"Ru(0001)": {"form": "a layer of C₄H₇O₂ from nPrCOOH, held by O–Ru bonds (nPrCOOH → C₄H₇O₂* + ½ H₂)", "molecules_in_the_cell": 10, "molecules_per_nm2": 6.3, "height_Å": 6.6, "bonds_to_the_face": {"O–Ru": {"for_each_molecule": 2.0, "mean_Å": 2.09}}, "share_of_the_face_hidden_from_above": 1.0, "widest_opening_from_above_Å": 0.0, "widest_opening_with_one_missing_Å": 1.8, "energy_of_adding_the_first_eV": {"r²SCAN+rVV10": -1.7, "rev-vdW-DF2": -1.46, "optB88-vdW": -1.58, "spread": "0.24 eV (14%)"}, "loss_by_heat": {"equation": "C₄H₇O₂* → C₄H₇O* + O*", "doubts": ["An acid's layer on a metal may also decompose by C–H scission, which wasn't searched, and so may go far sooner than this.", "Some of these results are doubtful; see the notes after them."], "reaction_energy_eV": {"r²SCAN+rVV10": 1.13, "rev-vdW-DF2": 0.97, "optB88-vdW": 1.03, "spread": "0.16 eV (14%)"}, "vibrations": "calculated and estimated", "notes_on_the_results": {"doubts": ["By r²SCAN+rVV10 at 250 °C its product mostly falls back, so its rate of crossing is an upper limit on its decomposing by this path.", "In C₄H₇O₂* → C₄H₇O* + O* nothing was followed to the gas. Its products lie where the path ended, which may be far above their lowest places. So the molecule may decompose nearly as fast as it crosses that top."]}}}, "SiO₂": {"form": "a layer of C₄H₇O₂ from nPrCOOH, held by O–Si bonds, in place of some of the face's OH (nPrCOOH + OH* → C₄H₇O₂* + H₂O)", "molecules_in_the_cell": 5, "molecules_per_nm2": 3.4, "height_Å": 3.8, "bonds_to_the_face": {"O–Si": {"for_each_molecule": 1.0, "mean_Å": 1.64}}, "hydrogen_bonds": {"the face's O–H to its O": {"for_each_molecule": 0.2, "mean_Å": 1.76}}, "share_of_the_face_hidden_from_above": 0.82, "widest_opening_from_above_Å": 2.8, "widest_opening_with_one_missing_Å": 3.6, "face's_protons_left_in_the_cell": {"O–H": 1}, "energy_of_adding_the_first_eV": {"r²SCAN+rVV10": -0.29, "rev-vdW-DF2": -0.31, "optB88-vdW": -0.46, "HSE06-D3(BJ)": -0.38, "ωB97M-V": -0.34, "spread": "0.17 eV (59%)"}, "loss_by_heat": {"equation": "C₄H₇O₂* + H* → C₃H₈ + CO₂*", "doubts": ["The step C₄H₇O₂* + H* → nPrCOOH uses up a cell's 1 remaining acidic H, so by itself it can take at most 1 of its 5 molecules, and only thins the layer.", "The step C₄H₇O₂* + H* → C₃H₈ + CO₂* uses up a cell's 1 remaining acidic H, so by itself it can take at most 1 of its 5 molecules, and only thins the layer.", "Some of these results are doubtful; see the notes after them."], "reaction_energy_with_the_by_product_in_the_gas_eV": {"r²SCAN+rVV10": 1.91, "rev-vdW-DF2": 1.82, "optB88-vdW": 1.98, "HSE06-D3(BJ)": 1.92, "ωB97M-V": 1.94, "spread": "0.16 eV (8%)"}, "vibrations": "estimated", "notes_on_the_results": {"doubts": ["A stretch of its way has no located saddle, and a higher one may lie there.", "The layer is crowded, in that its weakest molecule gains 0.3 eV less than a lone one in r²SCAN+rVV10. Any one molecule's loss can relieve that, so a fast loss may only thin the layer."]}}, "loss_by_H₂": {"equation": "C₄H₇O₂* + H₂ → nPrCOOH + H*", "doubts": ["Some of these results are doubtful; see the notes after them."], "reaction_energy_with_the_by_product_in_the_gas_eV": {"r²SCAN+rVV10": 1.33, "rev-vdW-DF2": 1.16, "optB88-vdW": 1.44, "HSE06-D3(BJ)": 1.15, "ωB97M-V": 1.36, "spread": "0.29 eV (22%)"}, "vibrations": "calculated", "log10_rate_per_molecule_per_second": {"r²SCAN+rVV10": [-14.5, -11.1, -8.9], "rev-vdW-DF2": [-14.3, -11.0, -8.8], "optB88-vdW": [-15.1, -11.6, -9.3], "HSE06-D3(BJ)": [-14.5, -11.1, -8.9], "ωB97M-V": [-16.5, -12.8, -10.2], "spread": [2.2, 1.8, 1.4]}, "notes_on_the_results": {"doubts": ["Another proposed path, which might be lower, came to nothing in DFT.", "One of its bonds parts where no saddle was located, so its saddle is that of another stage.", "The layer is crowded, in that its weakest molecule gains 0.3 eV less than a lone one in r²SCAN+rVV10. Any one molecule's loss can relieve that, so a fast loss may only thin the layer."]}}}}, "precursor_on_a_full_layer": {"Ru(0001)": {"note": "These take the layer as given, though r²SCAN+rVV10 doesn't show it to stay at 350 °C.", "not_searched": ["The clean face's reaction Ru(EtCp)₂ → Ru(EtCp)* + EtCp* wasn't searched here."], "whole_molecule": {"held_by": "no bond or hydrogen bond, going by distances", "shortest_distances_Å": {"its H to an inhibitor's H": 2.2}, "height_of_its_Ru_above_the_undisturbed_layer's_highest_heavy_atom_Å": 4.3, "bader_charge_of_the_bound_molecule_e": 0.0, "binding_energy_eV": {"r²SCAN+rVV10": -0.54, "rev-vdW-DF2": -0.5, "optB88-vdW": -0.74, "spread": "0.24 eV (44%)"}, "vibrations": "estimated", "desorption": {"log10_rate_constant_per_second": {"r²SCAN+rVV10": ["at once", "at once", "at once"], "rev-vdW-DF2": ["at once", "at once", "at once"], "optB88-vdW": [10.8, 12.2, "at once"]}}}}, "SiO₂": {"cell": "1.45 nm², with 156 atoms in the slab and its layer, 1×1 k-points and a cutoff of 540 eV", "whole_molecule": {"held_by": "no bond or hydrogen bond, going by distances", "shortest_distances_Å": {"its H to the face's O": 2.49}, "height_of_its_Ru_above_the_undisturbed_layer's_highest_heavy_atom_Å": -0.2, "bader_charge_of_the_bound_molecule_e": 0.02, "binding_energy_eV": {"r²SCAN+rVV10": -0.85, "rev-vdW-DF2": -0.8, "optB88-vdW": -1.17, "HSE06-D3(BJ)": -0.9, "ωB97M-V": -0.99, "spread": "0.37 eV (44%)"}, "vibrations": "estimated", "desorption": {"log10_prefactor_per_second_at_250_C": 18.2, "log10_rate_constant_per_second": {"r²SCAN+rVV10": [9.4, 11.1, 12.2], "rev-vdW-DF2": [10.0, 11.6, 12.6], "optB88-vdW": [5.7, 8.1, 9.7], "HSE06-D3(BJ)": [8.9, 10.7, 11.9], "ωB97M-V": [7.7, 9.8, 11.1], "spread": [4.3, 3.5, 2.9]}}}, "fastest_reaction_by_r²SCAN+rVV10_at_250_C": {"equation": "O–H* + Ru(EtCp)₂ → O–Ru(EtCp)* + EtCpH", "doubts": ["Its way in between the inhibitors wasn't followed all the way from the gas, and may have a higher point."], "sort": "exchange of its EtCp with the face's O–H", "lengths_at_its_top_Å": {"O–H, parting": 1.31, "H–C, forming": 1.37, "Ru–O, forming": 2.26}, "reaction_energy_with_the_by_product_in_the_gas_eV": {"r²SCAN+rVV10": 2.2, "rev-vdW-DF2": 2.32, "optB88-vdW": 1.88, "HSE06-D3(BJ)": 2.35, "ωB97M-V": 2.07, "spread": "0.47 eV (21%)"}, "desorption_barrier_of_the_by_product_eV": {"r²SCAN+rVV10": 0.38, "rev-vdW-DF2": 0.36, "optB88-vdW": 0.54, "HSE06-D3(BJ)": 0.19, "ωB97M-V": 0.29, "spread": "0.35 eV (92%)"}, "vibrations": "estimated", "log10_prefactor_per_second_at_250_C": 11.4}}}, "precursor_on_a_layer_with_one_molecule_missing": {"Ru(0001)": {"note": "These take the layer as given, though r²SCAN+rVV10 doesn't show it to stay at 350 °C.", "not_searched": ["The clean face's reaction Ru(EtCp)₂ → Ru(EtCp)* + EtCp* wasn't searched here."], "whole_molecule": {"held_by": "no bond or hydrogen bond, going by distances", "shortest_distances_Å": {"its H to an inhibitor's H": 2.19}, "height_of_its_Ru_above_the_undisturbed_layer's_highest_heavy_atom_Å": 3.1, "bader_charge_of_the_bound_molecule_e": 0.0, "binding_energy_eV": {"r²SCAN+rVV10": -0.52, "rev-vdW-DF2": -0.43, "optB88-vdW": -0.69, "spread": "0.26 eV (50%)"}, "vibrations": "estimated", "desorption": {"log10_rate_constant_per_second": {"r²SCAN+rVV10": ["at once", "at once", "at once"], "rev-vdW-DF2": ["at once", "at once", "at once"], "optB88-vdW": [11.3, 12.6, "at once"]}}}, "fastest_reaction_by_r²SCAN+rVV10_at_250_C": {"equation": "Ru(EtCp)₂ → C₁₄H₁₇Ru* + H*, by C–H scission", "doubts": ["Some of these results are doubtful; see the notes after them."], "sort": "scission of one of its C–H bonds", "lengths_at_its_top_Å": {"C–H, parting": 1.61}, "reaction_energy_eV": {"r²SCAN+rVV10": 0.92, "rev-vdW-DF2": 1.49, "optB88-vdW": 1.27, "spread": "0.57 eV (62%)"}, "vibrations": "estimated", "log10_prefactor_per_second_at_250_C": 11.6, "notes_on_the_results": {"doubts": ["By r²SCAN+rVV10 at 250 °C its H could return within a second, so its rate holds only if that H is carried off.", "Its saddle wasn't followed down to the reactants and the products.", "The search moved inhibitors by up to 2.2 Å across the face, and the energies include that. No barrier to those moves was calculated, so the layer may block more than this shows."]}}}, "SiO₂": {"cell": "1.45 nm², with 145 atoms in the slab and its layer, 1×1 k-points and a cutoff of 540 eV", "whole_molecule": {"held_by": "no bond or hydrogen bond, going by distances", "shortest_distances_Å": {"its C to an inhibitor's H": 2.62}, "height_of_its_Ru_above_the_undisturbed_layer's_highest_heavy_atom_Å": -0.3, "bader_charge_of_the_bound_molecule_e": 0.02, "binding_energy_eV": {"r²SCAN+rVV10": -0.81, "rev-vdW-DF2": -0.71, "optB88-vdW": -1.06, "HSE06-D3(BJ)": -0.79, "ωB97M-V": -0.91, "spread": "0.35 eV (43%)"}, "vibrations": "estimated", "desorption": {"log10_prefactor_per_second_at_250_C": 18.2, "log10_rate_constant_per_second": {"r²SCAN+rVV10": [9.9, 11.5, 12.6], "rev-vdW-DF2": [11.1, 12.5, "at once"], "optB88-vdW": [7.0, 9.2, 10.6], "HSE06-D3(BJ)": [10.1, 11.7, 12.7], "ωB97M-V": [8.7, 10.5, 11.8], "spread": [4.1, 3.3, null]}}}, "fastest_reaction_by_r²SCAN+rVV10_at_250_C": {"equation": "O–H* + Ru(EtCp)₂ → O–Ru(EtCp)* + EtCpH", "doubts": ["Some of these results are doubtful; see the notes after them."], "sort": "exchange of its EtCp with the face's O–H", "lengths_at_its_top_Å": {"O–H, parting": 1.24, "H–C, forming": 1.36, "Ru–O, forming": 2.2}, "reaction_energy_with_the_by_product_in_the_gas_eV": {"r²SCAN+rVV10": 1.66, "rev-vdW-DF2": 1.65, "optB88-vdW": 1.34, "HSE06-D3(BJ)": 1.68, "ωB97M-V": 1.69, "spread": "0.35 eV (21%)"}, "desorption_barrier_of_the_by_product_eV": {"r²SCAN+rVV10": 1.22, "rev-vdW-DF2": 1.11, "optB88-vdW": 1.37, "HSE06-D3(BJ)": 0.91, "ωB97M-V": 1.18, "spread": "0.46 eV (38%)"}, "vibrations": "estimated", "log10_prefactor_per_second_at_250_C": 12.6, "notes_on_the_results": {"doubts": ["Its saddle wasn't followed down to the reactants and the products."]}}}}, "comparison": {"about": "These are calculated steps on ideal slabs, and no forecast of whether or where a film grows, even where the methods agree. A rule that we built on such steps called 22 of 50 published cases of selective deposition rightly (44%), where always saying “no selectivity” gets 25. What follows comes from the same states as the rates above. The precursor's uptake is how often an empty site gains it for at least a second. Where the bound molecule stays that long, every collision is assumed to count, less any that a calculated saddle before that state turns back. Otherwise it's the collisions times the chance of its likeliest reaction that leaves its central atom there. It has a range where a product can fall back or carry that atom off, or where the whole molecule, if it ignored its neighbours, would fill most sites but leaves within a second, as the further step that uses that state up takes a second or no time. Where r²SCAN+rVV10 has a by-product leave within that second, its calculated exit is the further step, and gives no range. By our own criterion the inhibitor stays where a lone molecule takes the layer's form within 100 s at 100 Pa, and then can't return to the gas within a second. A form that loses an H to a metal, or an acidic one to a bare metallic nitride's N or a metal's adsorbed O (whose hop to the metal is assumed), stays instead unless it's over 0.2 eV uphill in free energy, with that H adsorbed or gone as H₂ at 0.1 Pa, and always where we lack the H's energy. The layer is then taken to be complete, unless heat removes one of its molecules, or takes one over the top of a scission on a metal (other than a β hydrogen's), within a second, which may only thin it, and the precursor then has no rate. Nor has it where a form that wouldn't last crosses such a top, or loses one of two fragments other than H, sooner than it returns to the gas. Otherwise, where no form stays the surface is taken to be clean, though a few molecules may still break there, and where only another form does, whose layer wasn't calculated, the precursor has no rate. A layer is full by our own cut-off on what a further molecule gains, and a missing molecule's site is as it was before the inhibitor came. Further bonds, cross-links and reactions of a molecule's leftover ligands are left out, and only a few sorts of loss were searched. A form that has given off a by-product is assumed not to return, though on a hydroxylated oxide it might, by taking a neighbouring OH's proton.", "the_inhibitor's_fate": {"Ru(0001)": {"note": "These leave out a possible way of decomposing, which wasn't searched.", "r²SCAN+rVV10": ["stays", "stays", "thins or decomposes"], "rev-vdW-DF2": ["stays", "thins or decomposes", "thins or decomposes"], "optB88-vdW": ["stays", "thins or decomposes", "thins or decomposes"]}, "SiO₂": {"r²SCAN+rVV10": ["stays", "stays unless it decomposes", "stays unless it decomposes"], "rev-vdW-DF2": ["stays unless it decomposes", "stays unless it decomposes", "stays unless it decomposes"], "optB88-vdW": ["stays", "stays unless it decomposes", "stays unless it decomposes"], "HSE06-D3(BJ)": ["stays", "stays unless it decomposes", "stays unless it decomposes"], "ωB97M-V": ["stays", "stays unless it decomposes", "stays unless it decomposes"]}}, "at_250_C": {"the inhibitor": "By r²SCAN+rVV10, on Ru(0001) the inhibitor stays, and on SiO₂ it stays unless it decomposes. On Ru(0001) heat breaks up a better-held molecule of the layer in very roughly 10^1 s (C₄H₇O₂* → C₄H₇O* + O*, +1.1 eV), though its fragments lie so high, where its path ended, that they would nearly always rejoin. What that leaves can differ from the calculated gap. On Ru(0001) the layer may decompose far sooner than calculated, by a scission that wasn't searched. On Ru(0001) no rate is given for the layer's loss by H₂. On SiO₂ no path was found for a loss by heat (C₄H₇O₂* + H* → nPrCOOH), but its energy is only +1.6 eV, so heat may thin the layer. By rev-vdW-DF2 and optB88-vdW, on Ru(0001) it thins or decomposes. The film's own surface is like Ru(0001), so in this model further doses of the inhibitor would fare on the film as they do there."}}, "run_times": {"about": "Measured hours of all the calculations that this pair draws on, most of which other records share. A card is a GPU.", "programs": ["dft", "dft", "PET-MAD-S 1.6.0", "dft-python", "simple-dftd3 1.7"], "r²SCAN+rVV10": {"core_hours": 2351.88, "card_hours": 0.26}, "rev-vdW-DF2": {"core_hours": 331.49}, "optB88-vdW": {"core_hours": 355.53}, "HSE06-D3(BJ)": {"core_hours": 70.31, "card_hours": 0.03}, "ωB97M-V": {"core_hours": 292.18, "card_hours": 0.05}, "searches, and other runs": {"core_hours": 1296.93, "card_hours": 0.25}}}